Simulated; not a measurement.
{"material": "amorphous SiO₂/largely crystalline HfO₂ with an oxide layer of 75% Gd and 25% B", "family": "dipole layers between amorphous silica and largely crystalline hafnia", "design": {"dopant": "B", "codopant": "Gd", "share": 75}, "added_cations_1e14_per_cm2": {"B": 1.81, "Gd": 5.44}, "method": "Learned potentials made this structure. NEP89 quenched the two films, and PET-MAD relaxed them, and then, with every mass set to 25 u, melted the middle of the stack at 5000 K, held it at 3200 K for 4.5 ps, cooled it to 1400 K in 9 ps and then to 100 K, and relaxed it. r²SCAN in VASP at 420 eV (PAW, Γ point, dipole correction) then relaxed it for up to 12 steps, towards 0.12 eV/Å. Atoms tagged 0 stayed where the potentials put them, and those tagged 2 moved as one body. A threshold shift is the vacuum step of a blank, which is the same stack with a layer of HfO₂, less this stack's. The learned potential is poor for open 4f shells, so it melted Y in place of Gd, and only the DFT relaxation tells the two apart. There Gd is trivalent, with its 4f electrons held in the core, so their levels are left out of the gap. Our DFT code has no PAW file of Eu, Gd or Yb with 4f in the core, so VASP calculated these cells. The undoped ones are our DFT code's.", "check_against_measurements": "This method missed its check: for six elements, differences between mean shifts were 0.32 V off, where 0.25 was allowed and predicting no change gives 0.44. That supports a large change's direction, and not its size. The other quantities are unchecked. No measured shift was compared for B. Measured with Gd alone, in other stacks: about −0.35 V from a cap of unknown dose, though +0.11 V without the gate's silicon overlayer (Caraveo-Frescas et al., Applied Physics Letters, 2012).", "limits": "There is no silicon channel, gate metal or fixed charge, and the layer was put at the interface by hand. The potentials have no explicit long-range electrostatics. PET-MAD's energies favour large dipoles more than r²SCAN's do, so it probably exaggerates differences between layers. The slab's free faces can set its gap. The melt's height is fixed by an assumed volume for each oxide, which the added thickness mostly repeats.", "note": "This is one small glass. Its step scatters from glass to glass by 0.6 to 1.2 V, depending on the layer, so only the mean of many is a prediction. A state's shares are of its weight inside VASP's PAW spheres, and another division would give other shares.", "zero_of_the_shifts": "The blank only adds HfO₂ to HfO₂, which should shift nothing, yet its vacuum step lies 0.26 ± 0.05 V from that of the stack with no layer, for an unknown cause. So the zero of these shifts is unsure by about that much, and those from the blank were mostly more negative than the measured ones.", "threshold_shift_of_all_cells_V": {"mean": -0.361, "standard_error": 0.087, "cells": 128, "mean_from_the_stack_with_no_layer": -0.096}, "r2SCAN": {"vacuum_step_hafnia_less_silica_eV": -0.532, "slab_gap_eV": 4.196, "highest_filled_state_shares": {"O": 0.93, "Si": 0.0, "Hf": 0.06, "Gd": 0.01, "B": 0.0}, "lowest_empty_state_shares": {"O": 0.27, "Si": 0.08, "Hf": 0.27, "Gd": 0.38, "B": 0.0}, "threshold_shift_V": -1.323, "largest_force_left_eV_per_angstrom": 0.106, "dopants": {"B": {"effective_coordination_number": 2.95, "oxygen_bond_angstrom": 1.379, "share_of_its_oxygens_on_Si": 0.33, "share_of_its_oxygens_on_Hf": 0.33}, "Gd": {"effective_coordination_number": 5.28, "oxygen_bond_angstrom": 2.304, "share_of_its_oxygens_on_Si": 0.32, "share_of_its_oxygens_on_Hf": 0.64}}, "Si_O_Si_bridges": 44, "oxygens_on_one_Si": 9, "O_O_bonds": 0}, "structure_from_the_learned_potentials": {"cell_angstrom": [10.5, 10.5, 29.0], "elements": "O O O O O O O O O O Si O O Si O Si O Si Si Si O O Si O Si Si O O O O O O O O O Si Si Si Si O O O O Si Si Si Si O O O O O O Si O Si Si Si O Si Si O O O Si O O O O O O O Hf O O Hf O O O Hf Hf O Hf O Hf Hf Hf Hf O Hf O O Hf O O O Hf Hf Hf O O O O O O O O O O O O Hf Hf O Hf Hf O O O Hf O O Hf O O O O O Hf O O O O O O Hf O O Hf O O O O Hf O Gd O Gd O O Gd O O O O B O O O B O Gd Gd Gd", "tags": "00000010100110011001011100111000000101111111001101010010101110101011111111121122221111221121212211222221111222121122121111112121212212212211222211111111111111111111", "positions_angstrom": [[5.554, 1.892, 6.245], [6.562, 4.452, 5.737], [10.26, 9.547, 7.682], [0.335, 1.472, 8.801], [4.855, 10.169, 7.609], [3.696, 0.195, 5.269], [6.225, 1.174, 10.448], [0.95, 10.071, 5.355], [2.224, 8.639, 12.185], [6.982, 8.707, 7.71], [5.445, 3.518, 6.539], [3.918, 6.915, 11.057], [4.224, 0.876, 11.817], [2.313, 3.588, 6.173], [0.058, 5.784, 7.948], [3.399, 7.188, 9.498], [10.053, 2.802, 11.884], [0.138, 5.9, 6.333], [1.889, 1.726, 8.405], [3.806, 7.99, 12.275], [4.656, 7.613, 8.514], [0.621, 7.322, 10.444], [3.096, 5.539, 16.707], [7.443, 3.447, 9.806], [2.177, 0.62, 5.729], [10.296, 10.442, 9.011], [6.093, 10.038, 15.098], [3.918, 7.527, 13.807], [10.432, 9.36, 19.026], [8.821, 9.131, 5.652], [3.919, 3.954, 6.081], [5.776, 3.847, 8.129], [0.394, 7.495, 5.984], [2.238, 0.575, 7.337], [6.264, 9.827, 5.469], [5.568, 10.453, 11.402], [7.304, 8.705, 6.097], [3.604, 2.193, 11.056], [0.584, 5.862, 9.596], [1.804, 5.739, 15.795], [8.737, 10.419, 9.608], [6.77, 5.851, 10.126], [2.724, 8.688, 9.643], [0.938, 3.692, 12.004], [7.601, 5.665, 6.179], [6.919, 4.729, 8.933], [7.785, 9.487, 10.498], [4.951, 9.111, 12.106], [7.612, 5.646, 7.801], [1.016, 4.085, 13.594], [9.173, 5.46, 5.732], [1.171, 8.74, 16.559], [2.057, 3.175, 7.72], [10.387, 9.056, 6.14], [0.606, 9.938, 10.336], [5.102, 0.3, 6.125], [8.174, 6.373, 10.826], [5.566, 8.991, 8.475], [1.114, 4.646, 10.717], [1.481, 8.639, 10.683], [6.45, 2.717, 10.85], [7.103, 7.134, 5.642], [8.298, 8.0, 10.636], [1.957, 2.213, 5.306], [8.767, 2.806, 12.909], [1.336, 4.87, 5.823], [6.134, 9.404, 9.961], [9.413, 5.633, 10.158], [4.872, 3.246, 10.974], [8.794, 4.318, 13.606], [2.914, 1.737, 9.668], [7.252, 10.071, 11.977], [4.55, 0.3, 16.087], [8.254, 1.935, 20.063], [8.183, 7.085, 20.015], [1.316, 7.232, 22.199], [1.173, 2.959, 15.991], [8.603, 3.704, 16.049], [8.315, 5.867, 23.675], [10.066, 4.567, 23.304], [4.818, 1.983, 22.202], [4.818, 5.864, 23.671], [10.261, 5.512, 19.586], [6.848, 2.073, 17.669], [1.375, 2.874, 18.05], [10.413, 4.597, 15.46], [6.564, 9.816, 23.301], [6.568, 4.571, 23.302], [10.17, 6.876, 18.124], [6.551, 1.012, 19.309], [6.564, 8.344, 21.909], [2.974, 4.265, 17.729], [1.315, 1.982, 22.203], [1.427, 4.233, 19.747], [1.314, 8.672, 23.724], [8.314, 0.614, 23.678], [4.593, 8.294, 18.346], [9.814, 0.602, 19.605], [10.064, 9.818, 23.302], [3.066, 3.093, 21.918], [10.066, 3.094, 21.916], [8.312, 8.673, 23.721], [4.819, 3.424, 23.728], [2.884, 9.184, 19.178], [9.755, 6.468, 15.098], [4.816, 7.106, 20.023], [4.936, 4.565, 19.787], [4.812, 0.614, 23.674], [10.066, 8.343, 21.912], [3.066, 8.345, 21.912], [2.834, 1.395, 17.72], [8.315, 7.232, 22.197], [3.18, 5.363, 19.682], [6.877, 4.744, 17.766], [4.815, 7.232, 22.197], [3.067, 4.567, 23.304], [1.332, 1.503, 19.941], [1.316, 5.863, 23.672], [8.468, 4.554, 19.677], [6.592, 5.705, 19.51], [6.334, 7.418, 17.808], [9.97, 8.732, 14.228], [1.278, 8.105, 18.351], [3.102, 6.716, 17.964], [8.316, 3.424, 23.728], [7.971, 10.11, 19.054], [10.063, 5.815, 21.716], [5.113, 10.301, 18.248], [8.316, 1.981, 22.204], [4.775, 1.67, 20.097], [1.315, 3.421, 23.731], [3.058, 0.566, 21.717], [10.373, 4.38, 17.731], [3.066, 5.816, 21.718], [10.061, 0.565, 21.719], [3.162, 0.625, 19.506], [4.815, 8.672, 23.725], [6.563, 0.566, 21.718], [8.494, 3.337, 18.02], [1.401, 6.847, 20.092], [1.312, 0.613, 23.676], [6.567, 5.816, 21.714], [6.568, 3.094, 21.914], [3.064, 9.819, 23.302], [2.379, 2.722, 12.045], [6.207, 3.864, 15.952], [10.021, 1.83, 18.061], [8.109, 10.094, 14.172], [2.323, 6.109, 9.037], [4.138, 8.648, 16.374], [2.015, 8.62, 14.731], [4.601, 2.275, 15.437], [4.565, 5.57, 16.012], [8.841, 1.567, 13.917], [7.929, 6.212, 12.44], [7.83, 5.364, 13.514], [8.131, 8.185, 15.606], [6.847, 5.515, 14.439], [7.25, 2.8, 12.263], [9.34, 7.753, 14.981], [2.924, 0.193, 14.873], [2.577, 2.363, 14.519], [5.753, 7.445, 15.337], [8.443, 8.208, 18.146]]}, "structure_after_r2SCAN": {"cell_angstrom": [10.5, 10.5, 29.0], "elements": "O O O O O O O O O O Si O O Si O Si O Si Si Si O O Si O Si Si O O O O O O O O O Si Si Si Si O O O O Si Si Si Si O O O O O O Si O Si Si Si O Si Si O O O Si O O O O O O O Hf O O Hf O O O Hf Hf O Hf O Hf Hf Hf Hf O Hf O O Hf O O O Hf Hf Hf O O O O O O O O O O O O Hf Hf O Hf Hf O O O Hf O O Hf O O O O O Hf O O O O O O Hf O O Hf O O O O Hf O Gd O Gd O O Gd O O O O B O O O B O Gd Gd Gd", "tags": "00000010100110011001011100111000000101111111001101010010101110101011111111121122221111221121212211222221111222121122121111112121212212212211222211111111111111111111", "positions_angstrom": [[5.554, 1.892, 6.245], [6.562, 4.452, 5.737], [10.26, 9.547, 7.682], [0.335, 1.472, 8.801], [4.855, 10.169, 7.609], [3.696, 0.195, 5.269], [6.183, 1.181, 10.359], [0.95, 10.071, 5.355], [2.246, 8.663, 12.116], [6.982, 8.707, 7.71], [5.445, 3.518, 6.539], [3.886, 6.914, 10.979], [4.242, 0.914, 11.818], [2.313, 3.588, 6.173], [0.058, 5.784, 7.948], [3.372, 7.199, 9.433], [10.031, 2.815, 11.716], [0.138, 5.9, 6.333], [1.889, 1.726, 8.405], [3.811, 7.987, 12.193], [4.656, 7.613, 8.514], [0.654, 7.295, 10.44], [3.038, 5.677, 16.458], [7.457, 3.449, 9.791], [2.177, 0.62, 5.729], [10.296, 10.442, 9.011], [6.079, 10.057, 14.912], [3.936, 7.475, 13.691], [10.377, 9.48, 18.847], [8.821, 9.131, 5.652], [3.919, 3.954, 6.081], [5.776, 3.847, 8.129], [0.394, 7.495, 5.984], [2.238, 0.575, 7.337], [6.264, 9.827, 5.469], [5.559, 10.476, 11.362], [7.304, 8.705, 6.097], [3.607, 2.202, 11.017], [0.596, 5.864, 9.552], [1.771, 5.982, 15.528], [8.726, 10.482, 9.558], [6.778, 5.86, 10.114], [2.686, 8.702, 9.566], [0.912, 3.704, 11.867], [7.601, 5.665, 6.179], [6.919, 4.729, 8.933], [7.781, 9.528, 10.427], [4.941, 9.12, 12.021], [7.612, 5.646, 7.801], [0.947, 4.172, 13.418], [9.173, 5.46, 5.732], [0.999, 8.974, 16.377], [2.057, 3.175, 7.72], [10.387, 9.056, 6.14], [0.566, 9.922, 10.345], [5.102, 0.3, 6.125], [8.192, 6.438, 10.76], [5.566, 8.991, 8.475], [1.134, 4.609, 10.56], [1.478, 8.639, 10.647], [6.434, 2.709, 10.801], [7.103, 7.134, 5.642], [8.324, 8.05, 10.488], [1.957, 2.213, 5.306], [8.776, 2.849, 12.78], [1.336, 4.87, 5.823], [6.137, 9.42, 9.932], [9.422, 5.654, 10.134], [4.867, 3.265, 10.93], [8.77, 4.388, 13.382], [2.944, 1.692, 9.636], [7.247, 10.112, 11.904], [4.509, 0.303, 15.851], [8.19, 2.086, 19.768], [8.102, 7.223, 19.738], [1.251, 7.373, 21.896], [1.105, 3.084, 15.786], [8.559, 3.784, 15.813], [8.251, 6.007, 23.372], [10.001, 4.708, 23.001], [4.753, 2.124, 21.899], [4.753, 6.004, 23.368], [10.207, 5.641, 19.319], [6.794, 2.207, 17.421], [1.303, 2.99, 17.825], [10.343, 4.657, 15.257], [6.499, 9.956, 22.998], [6.504, 4.711, 22.999], [10.139, 6.997, 17.861], [6.494, 1.141, 19.045], [6.5, 8.484, 21.606], [2.854, 4.406, 17.465], [1.25, 2.122, 21.9], [1.356, 4.361, 19.503], [1.25, 8.813, 23.421], [8.249, 0.754, 23.376], [4.523, 8.41, 18.105], [9.744, 0.736, 19.329], [9.999, 9.958, 22.999], [3.002, 3.233, 21.615], [10.001, 3.234, 21.613], [8.248, 8.813, 23.418], [4.754, 3.564, 23.425], [2.828, 9.325, 18.897], [9.706, 6.503, 14.844], [4.748, 7.245, 19.76], [4.862, 4.72, 19.467], [4.748, 0.754, 23.371], [10.001, 8.483, 21.609], [3.001, 8.485, 21.609], [2.765, 1.544, 17.462], [8.25, 7.372, 21.894], [3.101, 5.494, 19.41], [6.85, 4.864, 17.518], [4.75, 7.372, 21.894], [3.002, 4.708, 23.001], [1.274, 1.642, 19.66], [1.252, 6.003, 23.369], [8.417, 4.703, 19.421], [6.528, 5.849, 19.231], [6.252, 7.514, 17.558], [9.959, 8.755, 13.975], [1.204, 8.256, 18.127], [3.047, 6.849, 17.716], [8.252, 3.565, 23.426], [7.931, 10.283, 18.755], [9.998, 5.955, 21.413], [5.068, 10.407, 17.983], [8.251, 2.121, 21.901], [4.715, 1.793, 19.805], [1.25, 3.562, 23.428], [2.994, 0.706, 21.414], [10.304, 4.506, 17.492], [3.001, 5.957, 21.415], [9.997, 0.706, 21.416], [3.1, 0.758, 19.232], [4.751, 8.812, 23.422], [6.498, 0.706, 21.415], [8.439, 3.467, 17.793], [1.347, 6.971, 19.814], [1.248, 0.753, 23.373], [6.503, 5.956, 21.411], [6.504, 3.235, 21.612], [3.0, 9.959, 22.999], [2.347, 2.729, 11.949], [6.11, 3.899, 15.738], [9.965, 1.963, 17.797], [8.151, 10.183, 14.054], [2.309, 6.129, 8.94], [4.055, 8.715, 16.154], [1.944, 8.521, 14.606], [4.565, 2.251, 15.198], [4.521, 5.633, 15.807], [8.957, 1.656, 13.822], [7.963, 6.384, 12.373], [7.829, 5.449, 13.371], [8.143, 8.239, 15.402], [6.817, 5.548, 14.259], [7.231, 2.73, 12.213], [9.325, 7.791, 14.734], [2.876, 0.167, 14.683], [2.519, 2.328, 14.369], [5.766, 7.491, 15.15], [8.399, 8.345, 17.865]]}, "run_times": ["melt and quench of 2 cells with the learned potential PET-MAD, 64 runs (164 atoms): 2,567 to 9,556 s each on 4 vCPUs (AMD EPYC, Intel Xeon).", "r²SCAN relaxation in VASP, 128 runs (164 atoms): 756 to 5,720 s each on 16 vCPUs (AMD EPYC, Intel Xeon).", "HSE06 single point in VASP, 4 runs (164 atoms): 1,456 to 2,248 s each on 16 vCPUs (AMD EPYC, Intel Xeon)."]}